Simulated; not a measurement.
{"formula": "Nb2Pd4Au3", "space_group": "C2/m", "property": "electric field gradients and quadrupole couplings", "method": {"name": "r²SCAN", "program": "our DFT code", "known_error": "These runs use's own PAW data, which differ from the ground state's."}, "notes": ["The gradients are for atoms at rest. Vzz is the tensor's principal value of largest size. A coupling is the size of eQVzz/h, for the isotope's tabulated quadrupole moment Q (Stone, IAEA, INDC(NDS)-0833, 2021). A site's number counts its element's sites in the structure's order.", "Spin–orbit coupling is left out, which can move the gradients at and beside Au. In our tests it moved some heavy elements' by next to nothing, and Bi's in Bi₂Se₃ by over half."], "caution": "Some of these results are doubtful; see the notes after them.", "structure": {"cell": {"a": 8.913, "b": 3.951, "c": 8.618, "beta": 107.64}, "sites": [["Nb", "4i", 0.3305, 0, 0.777], ["Pd", "4i", 0.0009, 0, 0.6775], ["Pd", "4i", 0.332, 0, 0.1076], ["Au", "2a", 0, 0, 0], ["Au", "4i", 0.3313, 0, 0.4404]], "relaxed_in": "r²SCAN", "starting_structure": "a calculated one from the Alexandria database"}, "values": {"sites": {"Nb": {"Vzz_1e21_V_per_m2": -2.53, "asymmetry": 0.59, "isotope": "93Nb", "quadrupole_coupling_size_MHz": 19.6, "highest_NQR_line_MHz": 3.17}, "Pd1": {"Vzz_1e21_V_per_m2": -3.65, "asymmetry": 0.43, "isotope": "105Pd", "quadrupole_coupling_size_MHz": 58.3, "highest_NQR_line_MHz": 16.9}, "Pd2": {"Vzz_1e21_V_per_m2": -1.1, "asymmetry": 1.0, "isotope": "105Pd", "quadrupole_coupling_size_MHz": 17.6, "highest_NQR_line_MHz": 4.66}, "Au1": {"Vzz_1e21_V_per_m2": -11.3, "asymmetry": 0.01, "Vzz_axis": "at 41° to its shortest bond (to Pd)", "isotope": "197Au", "quadrupole_coupling_size_MHz": 150, "highest_NQR_line_MHz": 75.0}, "Au2": {"Vzz_1e21_V_per_m2": 6.98, "asymmetry": 0.77, "Vzz_axis": "along b", "isotope": "197Au", "quadrupole_coupling_size_MHz": 92.3, "highest_NQR_line_MHz": 50.5}}}, "ground_state": {"method": "r²SCAN", "program": "our DFT code", "energy_above_hull_meV_per_atom": 16, "magnetic_order": "none"}, "notes_on_the_results": {"notes": ["By Löwdin's projections in our DFT code, Au1's d orbitals hold 9.59 electrons, and dxy + dx²−y² − (dxz + dyz)/2 − dz² is −0.06, with z along the axis of Vzz; Au2's d orbitals hold 9.59 electrons, and dxy + dx²−y² − (dxz + dyz)/2 − dz² is +0.01, with z along the axis of Vzz. These counts move charge from anions to cations, so they compare only between sites with like neighbours, and to about 0.03 electron. A positive imbalance makes Vzz more positive, but uneven p orbitals, which aren't counted, often outweigh it.", "The gradient at Pd1 and Pd2 is what is left of large parts that cancel. In our repeats of gradients over 0.3 × 10²¹ V/m² that passed our other checks, our DFT code's and VASP's sizes differed by over a quarter at 3 of 36 sites of Pd.", "The gradient at Au1 and Au2 is less sure than the known error says. Those of linear gold(I) were 11 to 38% too small, and those of square-planar gold(III) up to 1.9 mm/s off, most of all where the measured one is near zero.", "At Nb, Pd1 and Pd2, a coarser mesh of k-points may change the gradient by up to a quarter, or by 0.04 × 10²¹ V/m² where it is small.", "Where the asymmetry is near 1, Vzz's sign and axis say little."]}, "run_times": {"this_property": ["Our DFT code, r²SCAN single point with electric field gradients (9 atoms, 3,072 k-points): 53 s on 16 vCPUs (Intel Xeon).", "Our DFT code, r²SCAN single point with electric field gradients on a coarser k-mesh as a check (9 atoms, 1,296 k-points): 93 s on 4 vCPUs (Intel Xeon).", "Our DFT code, r²SCAN single point (9 atoms, 640 k-points): 17 s on 16 vCPUs (AMD EPYC).", "Together these used 25 vCPU-minutes."]}}